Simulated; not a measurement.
{"formula": "Dy(OH)3", "space_group": "P6_3/m", "property": "electronic permittivity and Born charges", "method": {"name": "HSE06 perturbation theory, with the ions held, on the structure from r²SCAN", "program": "our DFT code", "known_error": "In our tests of HSE06 on 19 crystals without moments, the electronic permittivity was typically 2% from the measured one, and at worst 35% too low, but no tested crystal was molecular or hydrogen-bonded or had 4f in the core."}, "notes": ["The indices and the reflectance, at normal incidence, hold well below the gap and above the vibrations, and the polarisability is by Clausius and Mossotti's relation. A single permittivity is a mean over directions, and the single index and the reflectance follow from the mean electronic permittivity. The principal indices are listed lowest first, and the birefringence is their spread.", "Tensors have x along a and y in the plane of a and b, and a Born tensor is that of the atom at its site's listed position, with a row for each direction of the field.", "The structure's stability wasn't tested in HSE06.", "The remaining notes are on the crystal's structure and ground state.", "Dy is calculated as trivalent, with its 4f electrons held in the core, so their moment and levels are left out. Its PAW file is pslibrary's, regenerated with an added f projector that was set by agreement with VASP.", "The gap in r²SCAN is usually too narrow, but the 4f levels that are left out, above all Pr's and Tb's, can really lie inside a wide gap, and make the real one narrower still."], "caution": "The crystal's structure or ground state is in some doubt; see the notes after the results.", "structure": {"cell": {"a": 6.253, "c": 3.527}, "sites": [["Dy", "2c", "1/3", "2/3", 0.25], ["O", "6h", 0.3955, 0.0837, 0.25], ["H", "6h", 0.2762, 0.1381, 0.25]], "relaxed_in": "r²SCAN", "starting_structure": "a measured one from the Crystallography Open Database"}, "values": {"electronic_permittivity": 3.03, "refractive_index": 1.74, "principal_refractive_indices": [1.725, 1.725, 1.774], "birefringence": 0.049, "reflectance_below_the_gap": 0.073, "electronic_polarisability_Å3_per_formula_unit": 5.76, "electronic_permittivity_tensor": [[2.97, 0, 0], [0, 2.97, 0], [0, 0, 3.15]], "born_charges_e": [{"site": "Dy", "mean": 3.6, "tensor": [[3.46, -0.01, 0], [0.01, 3.46, 0], [0, 0, 3.89]]}, {"site": "O", "mean": -1.57, "tensor": [[-1.11, -0.07, 0], [-0.06, -1.84, 0], [0, 0, -1.77]]}, {"site": "H", "mean": 0.37, "tensor": [[0.22, -0.04, 0], [-0.06, 0.43, 0], [0, 0, 0.47]]}]}, "ground_state": {"method": "r²SCAN", "program": "our DFT code", "energy_above_hull_meV_per_atom": 0, "magnetic_order_without_4f_moments": "none"}, "notes_on_the_results": {"notes": ["The remaining notes are on the crystal's structure and ground state.", "Learned potentials relaxed some other structures of this formula and put them higher, and DFT didn't calculate them, so one may still be lower."]}, "run_times": {"this_property": ["Our DFT code, HSE06 single point (14 atoms, 36 k-points): 17 s on 16 vCPUs (AMD EPYC).", "Our DFT code, HSE06 DFPT permittivity and Born charges with their ground state (14 atoms, 36 k-points, 4×4×4 k-mesh for the field's response in a reduced basis, 128-point k-mesh for the sum of the electric susceptibility, 16-point k-mesh for the exact exchange in that response): 6.8 min on 16 vCPUs (AMD EPYC).", "Together these used 1.9 vCPU-hours."]}}